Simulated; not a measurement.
{"formula": "Zr4CuN2", "space_group": "Cmcm", "property": "plasma frequency and Fermi velocity", "method": {"name": "r²SCAN", "program": "The DFT code and BoltzTraP2 26.3.1", "known_error": "In our tests on 28 metals, its plasma frequencies missed the measured ones by 13% in the median and were mostly too high, most of all in the magnets Fe and FeSn, at 1.7 and 2.6 times the measured."}, "notes": ["BoltzTraP2 interpolated the bands from 486 irreducible k-points. The sums over the Fermi surface are at 300 K, without spin–orbit coupling. The plasma frequency is Drude's, unscreened. All electrons are taken to have one mean free path λ, which isn't calculated. Correlations that make electrons heavier are left out."], "values": {"plasma_frequency_eV": 2.99, "rms_fermi_velocity_1e5_m_per_s": 3.65, "resistivity_times_mean_free_path_1e-16_ohm_m2": 20.9, "lowest_plasma_frequency_eV": 2.42, "highest_plasma_frequency_eV": 3.58, "resistivity_times_mean_free_path_along_best_axis_1e-16_ohm_m2": 15.1, "resistivity_times_mean_free_path_along_worst_axis_1e-16_ohm_m2": 30.0}, "structure": {"cell": {"a": 3.317, "b": 11.075, "c": 11.663}, "sites": [["Zr", "4a", 0, 0, 0], ["Zr", "4c", 0, 0.4291, 0.25], ["Zr", "8f", 0, 0.2622, 0.6077], ["Cu", "4c", 0, 0.1167, 0.25], ["N", "8f", 0, 0.3672, 0.0615]], "relaxed_in": "r²SCAN", "starting_structure": "a calculated one from the Alexandria database"}, "ground_state": {"method": "r²SCAN", "program": "dft", "energy_above_hull_meV_per_atom": 0, "magnetic_order": "none"}, "notes_on_the_results": {"notes": ["The plasma frequency is 3.58 eV along a, 2.86 along b and 2.42 along c, with a root mean square of 2.99. On their own k-mesh, these sums have 0.39 states per eV and atom at the Fermi level.", "The resistivity times λ is 15.1 × 10⁻¹⁶ Ω m² along a, 22.8 along b and 30.0 along c, with a harmonic mean of 20.9."]}, "run_times": {"this_property": ["r²SCAN single point with band energies, 5 runs (14 atoms, 240 k-points): from 15 s (bands at 90 k-points) to 33 s (bands at 486 k-points) on 16 vCPUs (AMD EPYC), summing to 2.0 min.", "BoltzTraP2, band interpolation and Boltzmann transport, 3 runs (14 atoms, 8 bands): from 3 s (90 irreducible k-points) to 4 s (486 irreducible k-points) on 4 vCPUs (AMD EPYC), summing to 10 s.", "Together these used 33 vCPU-minutes."]}}